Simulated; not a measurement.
{"formula": "Lu2Sn2O7", "space_group": "Fd-3m", "property": "point defect", "of": {"defect": "N on O's site", "site": ["O", "48f", 0.4098, 0.125, 0.125]}, "method": {"name": "HSE06 supercell at one k-point, with the atoms held where r²SCAN left them after a search in PBEsol, and corrected for its size", "program": "VASP 6.6.1, with our DFT code for the band gap and the permittivities, and pydefect 0.10.1 for the correction", "known_error": "Only two deep acceptors' levels were checked, which were 0.06 and 0.13 eV deeper than measured."}, "notes": ["Only the nearest neighbours are listed, so longer bonds may be left out.", "The remaining notes are on the crystal's structure and ground state.", "The gap in r²SCAN is typically 20 to 30% too narrow, by our tests."], "caution": "Some of these results are doubtful; see the notes after them.", "values": {"host_band_gap_eV": 4.42, "stable_charges": [3, 2, 0, -1], "transition_levels": [{"charges": "+3/+2", "above_valence_band_eV": 0.68, "below_conduction_band_eV": 3.74}, {"charges": "+2/0", "above_valence_band_eV": 1.33, "below_conduction_band_eV": 3.08}, {"charges": "0/-1", "above_valence_band_eV": 1.9, "below_conduction_band_eV": 2.52}]}, "structure": {"origin_choice": 2, "cell": {"a": 10.3}, "sites": [["Lu", "16c", 0, 0, 0], ["Sn", "16d", 0.5, 0.5, 0.5], ["O", "8a", 0.125, 0.125, 0.125], ["O", "48f", 0.4098, 0.125, 0.125]], "relaxed_in": "r²SCAN", "starting_structure": "a calculated one from the Materials Project"}, "ground_state": {"method": "r²SCAN", "program": "our DFT code", "energy_above_hull_meV_per_atom": 0, "magnetic_order": "none"}, "notes_on_the_results": {"notes": ["Charges from +3 to −1 were calculated, in a supercell of 88 atoms whose images lie 10.3 Å apart. There, at one mean-value k-point, away from Γ, VASP relaxed 20 defect structures with PBEsol, and then, with r²SCAN, the best at each charge that the defect held. A relaxation stops, often at its first step in the second functional, once it is predicted to gain under 4 meV more in the first or 8 meV in the second, and that gain is counted. One that runs out of steps may have up to 50 meV left. The size correction (after Kumagai and Oba) uses a static permittivity of 21. Of two sites it is on the one that is lowest at a charge of −1, by 0.43 eV in PBEsol. Its other charges were started only there, and on another site its levels may differ.", "VASP then ran HSE06 on five of the defect's structures and on the perfect cell, with the atoms held. Those are the states that were stable in r²SCAN or might become so, and the hybrid hasn't tested any other charge. The valence-band top is the perfect cell's highest level, moved by r²SCAN's step from its k-point to the true top, and the gap of 4.4 eV is HSE06's by our DFT code. These values leave out spin–orbit coupling, which narrows the ground state's gap by 0.02 eV.", "As the Fermi level rises through the gap, the defect's charge goes from +3 to +2, then 0, then −1. (+3/+2) lies 0.68 eV above the valence-band top and 3.74 eV below the conduction-band bottom. (+2/0) lies 1.33 eV above the valence-band top and 3.08 eV below the conduction-band bottom. It takes more than one electron at once (negative U), and there the charge +1 lies 0.29 eV higher. (0/−1) lies 1.90 eV above the valence-band top and 2.52 eV below the conduction-band bottom.", "Counting from the valence-band top, the study from r²SCAN's energies, in the same gap, has (+3/+2) at 0.77 eV; (+2/+1) at 1.13 eV; (+1/0) at 1.20 eV; (0/−1) at 1.98 eV.", "At a charge of −1, it has 2 Sn at 2.02 Å and 2 Lu at 2.33 Å, where O had 2 Sn at 2.04 Å and 2 Lu at 2.45 Å. At a charge of 0, with one unpaired electron and 75% of the atoms' spin on one N, it has 2 Sn at 2.06 Å and 2 Lu at 2.55 Å, where O had 2 Sn at 2.04 Å and 2 Lu at 2.45 Å. At a charge of +2, with one unpaired electron and 86% of the atoms' spin on one N and one O, it has 1 O at 1.38 Å and 2 Sn at 2.05 to 2.17 Å, where O had 2 Sn at 2.04 Å and 2 Lu at 2.45 Å (of which 2 Lu are now 2.75 to 2.99 Å away), and lies 0.3 Å off the site, and one O atom has moved 1.3 Å towards the defect's site. At a charge of +3, it has 1 O at 1.28 Å and 1 Sn at 2.07 Å, where O had 2 Sn at 2.04 Å and 2 Lu at 2.45 Å (of which 2 Lu are now 2.71 to 2.83 Å away and 1 Sn is now 2.61 Å away), and lies 0.5 Å off the site, and one O atom has moved 1.1 Å towards the defect's site.", "At a charge of +3, HSE06 leaves a force of 1.3 eV/Å, net of any in the perfect cell, on an atom, so that state might gain up to some tenths of an eV by relaxing.", "HSE06 often makes so wide a gap too narrow, by a few tenths of an eV or, in the widest, by over 2 eV, so levels may lie further from one edge or both than is given, and one just inside the true gap may be missed."]}, "run_times": {"this_property": ["Our DFT code, r²SCAN single point (22 atoms, 4×4×4 k-mesh): 11 s on 4 vCPUs (AMD EPYC).", "Our DFT code, HSE06 single point (22 atoms, 3×3×3 k-mesh): 21 s on 16 vCPUs (AMD EPYC).", "Our DFT code, r²SCAN single point with band energies (22 atoms, 4×4×4 k-mesh, bands at 4 k-points): 11 s on 4 vCPUs (AMD EPYC).", "Our DFT code, r²SCAN DFPT Γ-point phonons, permittivity and Born charges with their ground state (22 atoms, 4×4×4 k-mesh, further k-points of its own for the field's response): 65 s on 16 vCPUs (AMD EPYC).", "pydefect, finite-size charge corrections, 25 runs: 2 to 4 s each on 4 vCPUs, summing to 63 s.", "Its runs, timed or not, include those on the perfect crystal, and the semilocal search for the defect's structures."]}}